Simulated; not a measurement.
{"formula": "WO2", "space_group": "P4_2/mnm", "property": "lattice thermal conductivity", "of": {"temperature_K": 300}, "method": {"name": "the phonons' Boltzmann equation with three-phonon, four-phonon and isotope scattering but none by electrons or spins, and wave-like tunnelling between branches, on forces from r²SCAN+U", "program": "The DFT code, phono3py 4.13 and FourPhonon 1.3, with our own scripts for the force constants", "known_error": "Our test against measurement left out runs that failed such a check."}, "notes": ["The supercells' electrons are smeared by 0.2 eV, which weakens any anomaly that comes from the Fermi surface.", "Wavevectors q are in the reciprocal axes of the conventional cell.", "The values leave out spin–orbit coupling.", "The remaining notes are on the crystal's structure and ground state.", "The magnetic orders were compared without spin–orbit coupling, which is strong on W, and can change which is lowest.", "r²SCAN+U can choose the wrong magnetic order, or give one to a crystal that really has none."], "caution": "Some of these results are doubtful; see the notes after them.", "structure": {"cell": {"a": 4.649, "c": 3.243}, "sites": [["W", "2a", 0, 0, 0], ["O", "4f", 0.3038, 0.3038, 0]], "relaxed_in": "r²SCAN+U (U = 3 eV on W)", "starting_structure": "a calculated one from the Materials Project"}, "values": {"conductivity_W_per_m_K": null}, "ground_state": {"method": "r²SCAN+U", "program": "dft", "energy_above_hull_meV_per_atom": 0, "magnetic_order": "ferromagnetic"}, "notes_on_the_results": {"notes": ["The conductivity isn't settled, since the fitted force constants miss the harmonic forces by 7.4%, where the limit is 5%. That is a failure of the fit, which in a magnet or a metal can come of the electrons changing their state as the atoms move.", "The fitted force constants miss the cubic forces by 35.8%, where the limit is 25%. That is a failure of the fit, which in a magnet or a metal can come of the electrons changing their state as the atoms move. The solution itself came to 55.3 W/(m K), as a mean over directions. That and the figures below may be far off, and count as no values. The force constants were fitted to the forces in 108 randomly displaced supercells, without the long-range forces of Born charges, which need a gap.", "By direction, the solution came to 45.5 W/(m K) in the plane of a and b, and 74.8 along c.", "The forces are those of its ferromagnetic order at 0 K. Heat that the spins carry is left out, and so is their scattering of phonons. In r²SCAN+U the crystal has no gap, or one of under 0.1 eV. Heat that electrons carry, which is most of a good metal's, is left out, and so is their scattering of phonons. In our test, InAs, InSb and black phosphorus, whose calculated gaps are under 0.1 eV, came within 13% of their measured conductivities. Cu, TiC and θ-TaN came within 15% of the lattice's part in published calculations that have that scattering, but W was 4 times as high. Al was about 2 to 3.5 times as high as published even without it.", "The heat capacity is 2.72 MJ/(m³ K). In displacements as large as classical thermal motion's, the cubic forces are 14% of the harmonic ones. The strongest bonds set that figure, which says little of a loosely held atom. Over all the modes, most of which carry little heat, the phonons' widths are on average 0.5% of their frequencies. Four-phonon collisions make 2% of the scattering of those that carry the heat.", "Half of the heat is carried by phonons below 95 cm⁻¹, and nine tenths below 207, in a spectrum that reaches 653. Half is carried by free paths of over 97 nm, in modes that hold 3.3% of the heat capacity. Half is carried by phonons that are faster than 3.1 km/s, and half by those that live longer than 28 ps. These medians follow whichever modes still carry the heat, so more scattering can raise them.", "By frequency, in steps of 25 cm⁻¹ from zero, the shares of the heat are 3, 17, 16, 18, 13, 10, 7, 4, 3 and 2%, with 5% above 250. By branch, counted from the lowest at each wavevector, the first 6 carry 32, 21, 26, 8, 6 and 3%, and the other 12 together 4%.", "These are the 8 modes with the largest shares of the heat on this mesh of 2,057 wavevectors, each with its number of equivalent wavevectors, its frequency, speed and lifetime, and their joint share: branch 3 at q = (1/11, 0, 0), ×4, 36 cm⁻¹, 5.4 km/s, 290 ps, 3.4%; branch 1 at q = (1/11, 0, 1/17), ×8, 27 cm⁻¹, 3.1 km/s, 450 ps, 2.8%; branch 3 at q = (0, 0, 1/17), ×2, 42 cm⁻¹, 6.9 km/s, 290 ps, 2.4%; branch 3 at q = (1/11, 0, 1/17), ×8, 55 cm⁻¹, 6.2 km/s, 84 ps, 2.1%; branch 1 at q = (1/11, 0, 0), ×4, 20 cm⁻¹, 3.0 km/s, 430 ps, 1.6%; branch 3 at q = (1/11, 0, 2/17), ×8, 90 cm⁻¹, 6.5 km/s, 51 ps, 1.1%; branch 2 at q = (1/11, 1/11, 1/17), ×8, 41 cm⁻¹, 3.9 km/s, 110 ps, 1.0%; branch 1 at q = (2/11, 1/11, 1/17), ×16, 42 cm⁻¹, 3.5 km/s, 84 ps, 1.0%. The modes nearest Γ also stand for the longer waves that the mesh misses, so their shares, and those of the lowest frequencies, depend on the mesh.", "It would be 2% higher without four-phonon scattering, 2% higher with one isotope of each element, and 2% lower by relaxation times, which treat every collision as resisting the flow. Tunnelling between modes gives under 0.5% of it. Our own correction for the longest sound waves, which phono3py's mesh samples poorly, gives 8% of the conductivity. In grains of 100 nm, whose walls scatter every phonon, it is 26.5 W/(m K), or 48% as much.", "A separate calculation of its harmonic spectrum, by frozen waves, found no imaginary mode at its own wavevectors.", "The remaining notes are on the crystal's structure and ground state.", "Two compounds that might be among its lowest competing phases, W₈O₂₁ (from the Materials Project, space group Pbam, with 116 atoms in its primitive cell) and W₂₅O₇₃ (from the Materials Project, space group P2/c, with 196 atoms in its primitive cell), went uncalculated, so the energy above the hull may be too low.", "The lowest calculated mixture of competing phases rests on the fitted energy of W, with which that metal's compounds are usually off by 0.1 eV for each of its atoms, and seldom by over 0.3. Alloys and other metal-rich compounds of W are left out in r²SCAN+U, and one of them might lower the mixture.", "The crystal comes out as a metal with its U, which suits insulators: a U favours moments, and an order of charges or orbitals that would open a gap can be missed.", "A U works against bonds between atoms of Mo or W, and favours moments in their place: in our tests with r²SCAN, it removed the pairs of MoO₂'s measured structure, and took the real La₂Mo₂O₇ from 9 to 67 meV per atom above the hull. Here such atoms have moments and lie near enough to bond, so those moments, the structure and any gap may be false, and the crystal may seem more stable than it is."]}, "run_times": {"this_property": ["Drawing of randomly displaced supercells: 1 s on 4 vCPUs (AMD EPYC).", "r²SCAN+U single point, 112 runs (spin-polarised): from 32 s (18 atoms, 100 k-points) to 11 min (24 atoms, 96 k-points) on 16 vCPUs, summing to 3.4 h.", "phono3py and FourPhonon, phonon Boltzmann transport with three-phonon scattering and randomly sampled four-phonon processes, after a fit of force constants to given forces (6 atoms, 2,057 three-phonon q-points): 3.6 min on 16 vCPUs (AMD EPYC).", "Together these used 55 vCPU-hours."]}}